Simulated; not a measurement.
{"formula": "Ba2YInTe5", "space_group": "Cmc2_1", "property": "the gap and the moments in a hybrid functional", "method": {"name": "a hybrid functional, starting from the crystal as relaxed in r²SCAN+rVV10", "program": "dft", "settings": {"hybrid": "r2SCANh"}, "run_in": "r²SCANh", "as_run": ["The DFT code calculated the crystal as relaxed in r²SCAN+rVV10, with no atom moved, in r²SCANh, which has 10% exact exchange at every range, with the rest of exchange and correlation from r²SCAN."], "in_general": "Bands and any moments are made self-consistent in the hybrid from the ground state's magnetic order, with atoms held and without spin–orbit coupling. The less a crystal screens, the more exact exchange it needs. In our tests against 125 nonmagnetic solids' measured gaps, HSE06 was mostly nearer where PBE0 gave under 5 eV, which averaged 0.5 too wide. PBE0 was nearer above. Beyond 6.5 eV both fell short. The DFT code gives the levels and the moments, and our own scripts find the band edges among them.", "caveats": ["Spin–orbit coupling, which is left out, may narrow this gap. In our tests on 257 tellurides, pooled over methods from PBE and r²SCAN to hybrids and G₀W₀, it took 0.2 eV off the gap in the median, and up to 0.6."]}, "notes": ["The DFT code calculated the crystal as relaxed in r²SCAN+rVV10, with no atom moved, in r²SCANh, which has 10% exact exchange at every range, with the rest of exchange and correlation from r²SCAN."], "values": {"band_gap_by_r²SCANh_in_eV": 1.53}, "structure": {"cell": {"a": 4.545, "b": 20.228, "c": 14.189}, "sites": [["Ba", "4a", 0, 0.1191, 0], ["Ba", "4a", 0, 0.1304, 0.3663], ["Y", "4a", 0, 0.2088, 0.6642], ["In", "4a", 0, 0.444, 0.249], ["Te", "4a", 0, 0.049, 0.6316], ["Te", "4a", 0, 0.2922, 0.0207], ["Te", "4a", 0, 0.3097, 0.3174], ["Te", "4a", 0, 0.3563, 0.681], ["Te", "4a", 0, 0.4956, 0.921]], "relaxed_in": "r²SCAN+rVV10", "starting_structure": "a measured one from the Crystallography Open Database"}, "notes_on_the_results": {"notes": ["Band gap (r²SCANh): 1.53 eV, direct, at Γ. Spin–orbit coupling, which is left out, may narrow this gap. In our tests on 257 tellurides, pooled over methods from PBE and r²SCAN to hybrids and G₀W₀, it took 0.2 eV off the gap in the median, and up to 0.6. r²SCAN+rVV10's own gap is 1.06 eV, and direct."]}, "run_times": {"this_calculation": ["r²SCANh single point with band energies (18 atoms, 24 k-points, bands at 2 k-points): 63 s on 32 vCPUs (Intel Xeon)."]}}